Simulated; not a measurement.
{"formula": "Sc2O3", "space_group": "Ia-3", "property": "point defect", "of": {"defect": "interstitial H"}, "method": {"name": "HSE06 supercell at one k-point, with the atoms relaxed from where r²SCAN left them after a search in PBEsol, and corrected for its size, with r²SCAN's changes of energy in a larger supercell of 160 atoms", "program": "VASP 6.6.1, with our DFT code for the band gap and the permittivities, and pydefect 0.10.1 for the correction", "known_error": "Hydrogen's levels were 0.09 eV from measured ones on average in eight semiconductors, though in wide gaps it came out deep where a shallow state is also seen; those tests had no larger supercell and no relaxation in the hybrid."}, "notes": ["Only its likeliest places were calculated, so a lower one may have been missed. Only the nearest neighbours are listed, so longer bonds may be left out.", "The remaining notes are on the crystal's structure and ground state.", "The gap in r²SCAN is typically 20 to 30% too narrow, by our tests."], "caution": "Some of these results are doubtful; see the notes after them.", "structure": {"cell": {"a": 9.836}, "sites": [["Sc", "8a", 0, 0, 0], ["Sc", "24d", 0.2859, 0, 0.25], ["O", "48e", 0.0955, 0.1415, 0.6312]], "relaxed_in": "r²SCAN", "starting_structure": "a measured one from the Crystallography Open Database"}, "values": {"host_band_gap_eV": 5.72, "stable_charges": [1, -1], "transition_levels": [{"charges": "+1/-1", "above_valence_band_eV": 3.79, "below_conduction_band_eV": 1.92}]}, "ground_state": {"method": "r²SCAN", "program": "our DFT code", "energy_above_hull_meV_per_atom": 0, "magnetic_order": "none"}, "notes_on_the_results": {"notes": ["Charges from +1 to −1 were calculated, in a supercell of 80 atoms whose images lie 9.8 Å apart. There, at one mean-value k-point, away from Γ, VASP relaxed 13 defect structures with PBEsol, and then, with r²SCAN, the best at each charge that the defect held. A relaxation stops, often at its first step in the second functional, once it is predicted to gain under 4 meV more in the first or 8 meV in the second, and that gain is counted. One that runs out of steps may have up to 50 meV left. The size correction (after Kumagai and Oba) uses a static permittivity of 15.6.", "VASP then relaxed the perfect cell and four of the defect's structures in HSE06, on the same lattice. The perfect cell's atoms moved by up to 0.01 Å, which gained 0.01 eV, and the defect's structures were given the same moves beforehand. The valence-band top is the perfect cell's highest level, moved by r²SCAN's step from its k-point to the true top. The gap of 5.72 eV is HSE06's by our DFT code on r²SCAN's structure, plus the 0.02 eV by which relaxing widened it at the cell's k-point.", "With r²SCAN, VASP also relaxed the states that are stable or nearly so in a larger supercell, of 160 atoms whose images lie 13.9 Å apart, and corrected them likewise. That changed their energies by 0.00 eV at +1, 0.00 eV at 0 and −0.03 eV at −1. HSE06 wasn't run in that cell, and its energies at those charges are given the same changes.", "As the Fermi level rises through the gap, the defect's charge goes from +1 to −1. (+1/−1) lies 3.79 eV above the valence-band top and 1.92 eV below the conduction-band bottom. It takes more than one electron at once (negative U), and there the charge 0 lies 1.58 eV higher.", "Counting from the valence-band top, the study from r²SCAN's energies, in HSE06's gap of 5.70 eV on r²SCAN's structure, has (+1/−1) at 3.63 eV.", "At a charge of +1, it has 1 O at 1.00 Å. At a charge of −1, it has 4 Sc at 2.10 to 2.24 Å and 6 O at 2.33 to 2.42 Å.", "The defect's own relaxation in HSE06 gained 0.01 eV at +1, 0.01 eV at 0 and 0.00 eV at −1.", "From H₂ gas at 1000 K and 1 bar, whatever else that would form, H⁺ costs −2.03 eV with the Fermi level at the valence-band top.", "HSE06 often makes so wide a gap too narrow, by a few tenths of an eV or, in the widest, by over 2 eV, so levels may lie further from one edge or both than is given, and one just inside the true gap may be missed.", "The remaining notes are on the crystal's structure and ground state.", "Only estimates put some other structures of this formula higher, so one may still be lower. They rest partly on a stored DFT result in ABINIT's r²SCAN, shifted by a fit to the scale of our DFT code's r²SCAN, and partly on a structure that a learned potential relaxed, and DFT didn't."]}, "run_times": {"this_property": ["Our DFT code, r²SCAN single point (40 atoms, 3×3×3 k-mesh): 9 s on 4 vCPUs (AMD EPYC).", "Our DFT code, HSE06 single point with band energies (40 atoms, 3×3×3 k-mesh, bands at 3 k-points): 2.1 min on 16 vCPUs (AMD EPYC).", "Our DFT code, r²SCAN single point with band energies (40 atoms, 4×4×4 k-mesh, bands at 4 k-points): 6 s on 16 vCPUs (AMD EPYC).", "Our DFT code, r²SCAN DFPT Γ-point phonons, permittivity and Born charges with their ground state (40 atoms, 3×3×3 k-mesh, further k-points of its own for the field's response): 77 s on 16 vCPUs (AMD EPYC).", "pydefect, finite-size charge corrections, 23 runs: 2 to 4 s each on 4 vCPUs, summing to 57 s.", "Its runs, timed or not, include those on the perfect crystal, and the semilocal search for the defect's structures."]}}